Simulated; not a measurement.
{"formula": "Bi4CoFe3O8(AsO4)4", "space_group": "P-1", "property": "magnetic ground state among collinear orders", "method": {"name": "r²SCAN+U (U = 2.3 eV on Co and 2.5 eV on Fe)", "program": "dft", "known_error": "On oxides and halides with a U in our tests, it told rightly whether a magnet has a net moment or is an antiferromagnet in 158 of 184, missed measured ordered moments by 0.3 μB on average, and gave an order to 10 of 11 that really have none. Its competing phases and elements may have used any of our builds. Put on one zero, their energies agreed within 0.13 meV per atom in nine of ten, but about one magnetic run in fifty ended in another state."}, "notes": ["The moments are spins alone, and a site's is that within a sphere whose radius is about 0.4 of its atom's shortest bond.", "A label such as Fe1 counts that element's sites, in the structure's order.", "The values with spin–orbit coupling rest on a further run, with no atom moved and the spins started along c. All the others leave it out."], "caution": "Some of these results are doubtful; see the notes after them.", "values": {"magnetic_order": "antiferromagnetic", "kind_of_order_is_decided_in_this_method": false, "net_moment_μB_per_formula_unit": 0.0, "site_moments_μB": {"Co": [2.04, -2.04], "Fe1": [3.97, -3.97], "Fe2": [3.94, -3.94], "O1": [0.04, -0.04], "O5": [0.07, -0.07], "O6": [0.12, -0.12], "O7": [0.05, -0.05], "O8": [0.07, -0.07], "O10": [0.06, -0.06]}, "with_spin_orbit": {"sizes_of_spin_moments_μB": {"Co": 2.03, "Fe": 3.94}}, "without_it_on_the_same_k_points": {"sizes_of_spin_moments_μB": {"Co": 2.04, "Fe": 3.95}}, "list_of_orders": [{"order": "spins opposed in all of the Fe1–Fe2 pairs at 3.11 Å, all of the Co–Fe2 pairs at 3.14 Å, all of the Fe2–Fe2 pairs at 4.39 Å and all at 8.41 Å", "energy_meV_per_magnetic_atom": -34}, {"order": "spins opposed in none of the Fe1–Fe2 pairs at 3.11 Å, all of the Co–Fe2 pairs at 3.14 Å, all of the Fe2–Fe2 pairs at 4.39 Å and all at 8.41 Å", "energy_meV_per_magnetic_atom": -29}, {"order": "spins opposed in all of the Fe1–Fe2 pairs at 3.11 Å, all of the Co–Fe2 pairs at 3.14 Å, none of the Fe2–Fe2 pairs at 4.39 Å and none at 8.41 Å", "energy_meV_per_magnetic_atom": -20}, {"order": "the ground state's order (spins opposed in all of the Fe1–Fe2 pairs at 3.11 Å, all of the Co–Fe2 pairs at 3.14 Å, none of the Fe2–Fe2 pairs at 4.39 Å and all at 8.41 Å)", "energy_meV_per_magnetic_atom": -15.5}, {"order": "Co opposed to Fe (spins opposed in none of the Fe1–Fe2 pairs at 3.11 Å, all of the Co–Fe2 pairs at 3.14 Å, none of the Fe2–Fe2 pairs at 4.39 Å and none at 8.41 Å)", "energy_meV_per_magnetic_atom": -13.6}, {"order": "parallel spins", "energy_meV_per_magnetic_atom": 0}]}, "structure": {"cell": {"a": 7.508, "b": 7.825, "c": 8.941, "alpha": 107.85, "beta": 94.51, "gamma": 108.81}, "sites": [["Bi", "2i", 0.1823, 0.0023, 0.3817], ["Bi", "2i", 0.3245, 0.4921, 0.6215], ["Co", "1a", 0, 0, 0], ["Fe", "1e", 0.5, 0.5, 0], ["Fe", "2i", 0.2409, 0.7415, 0.987], ["As", "2i", 0.1954, 0.5054, 0.2378], ["As", "2i", 0.3098, 0.013, 0.7765], ["O", "2i", 0.0303, 0.3, 0.1061], ["O", "2i", 0.0883, 0.2056, 0.5505], ["O", "2i", 0.0929, 0.0269, 0.805], ["O", "2i", 0.1639, 0.5459, 0.4269], ["O", "2i", 0.1724, 0.6854, 0.181], ["O", "2i", 0.2155, -0.0016, 0.0845], ["O", "2i", 0.2686, 0.497, 0.8718], ["O", "2i", 0.3241, 0.8082, 0.7966], ["O", "2i", 0.3641, 1.0169, 0.6009], ["O", "2i", 0.4113, 0.4933, 0.2048], ["O", "2i", 0.4182, 0.3115, 0.4356], ["O", "2i", 0.4755, 0.2075, 0.9233]], "relaxed_in": "r²SCAN+U (U = 2.3 eV on Co and 2.5 eV on Fe)", "starting_structure": "a calculated one from the Alexandria database"}, "ground_state": {"method": "r²SCAN+U", "program": "dft", "energy_above_hull_meV_per_atom": 133}, "notes_on_the_results": {"notes": ["By their coarse meshes of k-points, the list's energies can be several meV off.", "The magnetic order is undecided, since the lowest states are too close to rank with confidence. One of them has a net moment of 2.5 μB per formula unit, and the values are for another. Spins are opposed in all of the Co–Fe2 pairs at 3.10 Å and in all of the Fe1–Fe2 pairs at 3.14 Å.", "This is the lowest state found from 19 collinear starts. The list's distances and energies, per Co or Fe atom, are from rougher runs with fewer k-points, on the structure relaxed from parallel spins. With the two compared states relaxed and with the full k-points, this state lies 51 meV per Co or Fe atom below parallel spins. The order that is lowest in the list ends 9.6 meV per Co or Fe atom above this one. The list leaves out further states, from −11.2 up.", "This order ends lower than in the list, after a relaxation that shifts atoms by up to 0.13 Å.", "The electrons with a U may settle in several states, and this is the lowest that a search found in this cell.", "The crystal comes out as a metal with its U, which suits insulators: a U favours moments, and an order of charges or orbitals that would open a gap can be missed."]}}